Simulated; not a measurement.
{"formula": "(C6H10O4N2)Cl2", "space_group": "P-1", "property": "relaxed structure and formation energy", "method": {"name": "r²SCAN+rVV10", "program": "dft", "known_error": "On molecular and organic crystals with hydrogen in our tests, none with a Hubbard U, it put 14 formation energies 0.1 eV per atom below their measured enthalpies, and made volumes 5% too small, on average. Its competing phases and elements may have used any of our builds. Put on one zero, their energies agreed within 0.13 meV per atom in nine of ten, but about one magnetic run in fifty ended in another state."}, "notes": ["The hull is built from a list of measured and predicted phases of these elements, in the same method. Most of those were relaxed by a learned potential and then loosely by DFT, which in a few left the potential's cell as it was.", "The formation energy leaves out zero-point energy, which matters with so much hydrogen, and in our tests those of compounds rich in N–H bonds lay 0.06 to 0.19 eV per atom below their measured enthalpies.", "The cohesive energy is relative to free atoms, and not to free molecules.", "An organic compound can lie far above the hull and still keep, since its bonds change only over high barriers.", "A label such as C1 counts that element's sites, in the structure's order.", "The formation energy is relative to graphite, H₂ molecules, O₂ molecules, N₂ molecules and Cl₂ molecules.", "Our list of phases has no other structure of this formula, so none was compared.", "In a crystal of molecules, the gap in r²SCAN+rVV10 was typically 35 to 45% narrower than by G₀W₀ in our tests."], "structure": {"cell": {"a": 4.535, "b": 6.474, "c": 8.308, "alpha": 97.35, "beta": 105.01, "gamma": 103.97}, "sites": [["C", "2i", 0.0715, 0.1725, 0.1272], ["C", "2i", 0.1745, 0.8456, 0.0192], ["C", "2i", 0.2501, 0.0258, 0.1504], ["H", "2i", -0.0156, 0.4426, 0.2452], ["H", "2i", 0.1459, 0.3027, 0.3804], ["H", "2i", 0.3716, 0.4616, 0.2893], ["H", "2i", 0.4266, 0.0459, 0.6758], ["H", "2i", 0.5108, 0.7186, 0.1207], ["O", "2i", 0.3199, 0.6855, 0.0222], ["O", "2i", 0.4918, 0.077, 0.2977], ["N", "2i", 0.1465, 0.3539, 0.2669], ["Cl", "2i", 0.186, 0.2878, 0.6436]], "relaxed_in": "r²SCAN+rVV10", "before_relaxation": {"source": "a measured one from the Crystallography Open Database", "space_group": "P-1", "cell": {"a": 4.586, "b": 6.552, "c": 8.546, "alpha": 98.24, "beta": 104.96, "gamma": 102.93}, "sites": [["C", "2i", 0.0646, 0.1668, 0.1282], ["C", "2i", 0.1735, 0.8487, 0.0179], ["C", "2i", 0.2419, 0.0215, 0.1491], ["H", "2i", 0.005, 0.428, 0.242], ["H", "2i", 0.16, 0.301, 0.375], ["H", "2i", 0.328, 0.431, 0.296], ["H", "2i", 0.45, 0.031, 0.682], ["H", "2i", 0.475, 0.712, 0.098], ["O", "2i", 0.3213, 0.6903, 0.0182], ["O", "2i", 0.4792, 0.0673, 0.2965], ["N", "2i", 0.1329, 0.3439, 0.2678], ["Cl", "2i", 0.2089, 0.3031, 0.6467]]}}, "values": {"formation_energy_eV_per_atom": -0.58, "energy_above_hull_meV_per_atom": 166, "cohesive_energy_eV_per_atom": 4.46, "band_gap_eV": 3.52, "gap_is_direct": false, "least_direct_gap_eV": 3.59, "density_g_per_cm3": 1.82, "volume_Å3_per_atom": 9.33, "magnetic_order": "none", "dimensions_of_bonding": 0, "is_polar": false, "nearest_neighbours_Å": {"H–O": 0.98, "H–N": 1.03, "C–O": 1.35, "C–C": 1.39, "H–Cl": 2.09}, "neighbours": {"C1": "2 C at 1.39 Å and 1 N at 1.45 Å", "C2 and C3": "1 O at 1.35 to 1.36 Å and 2 C at 1.39 to 1.40 Å", "H1": "1 N at 1.03 Å, facing 1 Cl at 2.26 Å (N–H···Cl 146°)", "H2 and H3": "1 N at 1.04 Å, facing 1 Cl at 2.14 to 2.16 Å (N–H···Cl 165 to 172°)", "H4 and H5": "1 O at 0.98 Å, facing 1 Cl at 2.09 to 2.12 Å (O–H···Cl 161 to 169°)", "O1 and O2": "1 H at 0.98 Å and 1 C at 1.35 to 1.36 Å", "N": "3 H (1 at 1.03 and 2 at 1.04 Å) and 1 C at 1.45 Å", "Cl": "4 H at 2.09 to 2.16 Å"}, "lowest_mixture_of_other_formulas": [{"formula": "NH4Cl", "space_group": "P-43m", "share_of_atoms": 0.5, "formation_energy_eV_per_atom": -0.706, "structure_is_from": "the Materials Project"}, {"formula": "CO2", "space_group": "Pa-3", "share_of_atoms": 0.188, "formation_energy_eV_per_atom": -1.384, "structure_is_from": "the Materials Project"}, {"formula": "C", "share_of_atoms": 0.188}, {"formula": "H2O", "space_group": "R-3", "share_of_atoms": 0.125, "formation_energy_eV_per_atom": -1.067, "structure_is_from": "the Materials Project"}], "energy_above_that_mixture_meV_per_atom": 166}, "measured": ["The calculation began from the structure of COD 4504482 (doi:10.1021/cg050086d).", "Measured: volume 9.84 Å³/atom (296 K, diffraction)."], "notes_on_the_results": {"notes": ["DFT reaches this structure both by itself and after a learned potential has taken the relaxation's first steps. No distortion of lower symmetry was looked for, except any that an order of spins or orbitals brings, so the crystal may be unstable against one.", "Its volume ends 5% smaller than in the measured structure from which it began. The calculation leaves out thermal and zero-point expansion.", "The strongest bonds, judged by their lengths, form separate C₆H₁₀O₄N₂ groups and single Cl atoms, and the shortest contact between those is H–Cl at 2.09 Å. Between atoms other than H it is O–Cl at 3.04 Å.", "No moments survive from a start with parallel spins.", "The band gap is indirect, from the zone-boundary point k = (0.5, 0, 0) to the zone-boundary point k = (−0.5, 0.5, 0.5). The least direct gap lies at the zone-boundary point k = (−0.5, 0.5, 0.5). Here k is in the reciprocal axes of the conventional cell."]}, "run_times": {"relaxation_and_ground_state": ["The learned potential PET-MAD, first guess at the structure, which DFT may not use (24 atoms): 20 s on 4 vCPUs (AMD EPYC).", "r²SCAN+rVV10 single point, 2 runs (24 atoms, 48 k-points, spin-polarised): 7 to 9 s each on 16 vCPUs (AMD EPYC).", "r²SCAN+rVV10 relaxation, 4 runs (24 atoms): from 8 s (32 k-points, 6 steps) to 18 s (48 k-points, 11 steps) on 16 vCPUs (AMD EPYC), summing to 50 s.", "r²SCAN+rVV10 single point with band energies, 2 runs (24 atoms, 56 k-points): 7 s (bands at 55 k-points) and 12 s (bands at 152 k-points) on 16 vCPUs (AMD EPYC).", "Together these used 24 vCPU-minutes."]}}